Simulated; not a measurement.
{"formula": "Ca5ZnGa2", "space_group": "I4/mcm", "property": "magnetic moments under pressure", "method": {"name": "r²SCAN, from cells of slightly less and more volume with the shape and atoms relaxed, at 0 K", "program": "dft", "known_error": "In our tests of r²SCAN on three strongly magnetic metals, the net moment's fall with pressure was within 12% of the measured one in two of them, but three times too small in YFe₂, and in 29 crystals whose d ln m/d ln V was 1 or more, another meta-GGA found no magnetic order in half, and typically differed by a factor of two in the rest."}, "notes": ["The remaining notes are on the crystal's structure and ground state.", "r²SCAN can give a metal moments that are too large, or that the real one lacks, and can choose the wrong order."], "structure": {"cell": {"a": 7.981, "c": 14.813}, "sites": [["Ca", "4c", 0, 0, 0], ["Ca", "16l", 0.1743, 0.6743, 0.1418], ["Zn", "4a", 0, 0, 0.25], ["Ga", "8h", 0.3877, 0.8877, 0]], "relaxed_in": "r²SCAN", "starting_structure": "a calculated one from the Alexandria database"}, "values": {"log_moment_slope_with_log_volume": 0.25, "hydrostatic_bulk_modulus_GPa": 30.1}, "ground_state": {"method": "r²SCAN", "program": "dft", "energy_above_hull_meV_per_atom": 29, "magnetic_order": "ferromagnetic"}, "notes_on_the_results": {"notes": ["With 2% less and more volume (steps of 0.02 in ln V), and the shape and atoms relaxed, in the same magnetic order, the pressure changes by +0.62 and −0.58 GPa, which is a bulk modulus of 30.1 GPa. Each 1% of volume changes a by 0.29% and c by 0.42%.", "The integral of the spin density's size, which is 0.18 μB per atom, changes by −0.53% when squeezed and by +0.45% when stretched, so d ln m/d ln V is 0.25. The net moment changes by +0.015 and −0.017 μB per formula unit."]}, "run_times": {"this_property": ["r²SCAN relaxation in a fixed cell, 7 runs (16 atoms, 200 k-points, spin-polarised): from 41 s (2 steps) to 1.7 min (4 steps) on 16 vCPUs, summing to 9.3 min."]}}